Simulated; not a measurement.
{"formula": "BaGa2Se4", "space_group": "I422", "property": "effective masses", "method": {"name": "r²SCAN+rVV10 without spin–orbit coupling or phonons, as the bare bands' conductivity masses, averaged over each edge's carriers at 300 K", "program": "The DFT code and BoltzTraP2 26.3.1", "known_error": "In our tests against HSE06 with spin–orbit coupling, r²SCAN's mean masses were 8% off for the electrons of 12 semiconductors and 13% off for the holes of nine, which were mostly too light."}, "notes": ["A carrier's mass is the harmonic mean over directions.", "The distance to the next band is the least at one k-point, among the states within 0.1 eV of the edge.", "Spin–orbit coupling splits a degenerate valence top, and can make the holes' density-of-states mass lighter.", "Coordinates of k are in the reciprocal axes of the conventional cell.", "The remaining notes are on the crystal's structure and ground state.", "The gap in r²SCAN+rVV10 is typically 20 to 30% too narrow, by our tests."], "structure": {"cell": {"a": 7.995, "c": 6.242}, "sites": [["Ba", "2a", 0, 0, 0], ["Ga", "4c", 0, 0.5, 0], ["Se", "8j", 0.1636, 0.6636, 0.25]], "relaxed_in": "r²SCAN+rVV10", "starting_structure": "a calculated one from the Open Quantum Materials Database"}, "values": {"electron_mass_mₑ": 0.37, "electron_masses_by_direction_mₑ": {"in the ab plane": 0.38, "along c": 0.34}, "electron_density_of_states_mass_mₑ": 0.36, "effective_density_of_conduction_states_at_300_K_per_cm3": 5.4e+18, "conduction_bottom_at": "zone-boundary point k = (1, 0, 0)", "distance_to_the_next_conduction_band_eV": 1.76, "hole_mass_mₑ": 0.99, "hole_masses_by_direction_mₑ": {"in the ab plane": 0.96, "along c": 1.1}, "hole_density_of_states_mass_mₑ": 3.4, "effective_density_of_valence_states_at_300_K_per_cm3": 1.6e+20, "valence_top_at": "Γ", "distance_to_the_next_valence_band_eV": 0.0}, "ground_state": {"method": "r²SCAN+rVV10", "program": "dft", "energy_above_hull_meV_per_atom": 8, "magnetic_order": "none"}, "notes_on_the_results": {"notes": ["Two bands meet at the valence top.", "The remaining notes are on the crystal's structure and ground state.", "The crystal lies 8 meV per atom above another structure of this formula, one from the Materials Project in space group Cccm."]}, "run_times": {"this_property": ["r²SCAN+rVV10 single point with band energies, 2 runs (7 atoms, 45 k-points): 8 s (bands at 1 k-point) and 13 s (bands at 36 k-points) on 4 vCPUs (AMD EPYC).", "r²SCAN+rVV10 single point with band energies, 5 runs (7 atoms, 45 k-points): from 13 s (bands at 127 k-points) to 25 s (bands at 249 k-points) on 16 vCPUs (AMD EPYC), summing to 89 s.", "BoltzTraP2, band interpolation and Boltzmann transport (7 atoms, 4 bands, 568 irreducible k-points): 16 s on 4 vCPUs (AMD EPYC).", "Together these used 26 vCPU-minutes."]}}